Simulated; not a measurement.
{"formula": "Mg2FeNbO6", "space_group": "R3", "property": "phonon spectrum", "method": {"name": "harmonic phonons by finite displacements in r²SCAN+U", "program": "The DFT code for the forces and phonopy 4.13 for the interpolation, with our own scripts for the force constants and sums", "known_error": "In our tests of r²SCAN on magnetic insulators, mostly with a U, the highest optical frequency at Γ, without any longitudinal shift, was typically 1% from the measured one and at worst 35% (17 crystals), and the entropy, which lacks the spins' part, up to 22% too low (4)."}, "notes": ["The force constants are from frozen waves at 4 distinct wavevectors, on a superlattice that is at least 10 Å across.", "The LO–TO splitting is from Born charges and ε∞ found by perturbation theory with PBEsol+U, on the crystal as relaxed in PBEsol+U, with a U of 3.5 eV on Fe, so the longitudinal modes and the highest frequency are less sure than the rest.", "The optical frequencies at Γ are without the shift of the longitudinal modes.", "The sums over the modes are given whether or not the crystal survives to each temperature, and leave out anharmonicity, thermal expansion and the spins' part.", "An instability between the calculated wavevectors could be missed, as could a weak one to a uniform strain.", "The Debye temperature is that of a Debye spectrum with the same mean frequency, and can lie far from the usual one, which rests on the sound waves.", "The dispersion's lines are in the reciprocal axes of the conventional cell, and run from Γ up to the wave that doubles the primitive cell. A point with * is interpolated, which is least sure for the lowest branches, and can make a real mode imaginary. At ζ = 0 the longitudinal modes have their shift for that direction.", "Wavevectors q are in the reciprocal axes of the conventional cell.", "The remaining notes are on the crystal's structure and ground state.", "In our tests on oxides, the gap in r²SCAN with a U missed measured ones by 0.5 eV on average, and was about as often too wide as too narrow.", "r²SCAN+U can choose the wrong magnetic order, or give one to a crystal that really has none."], "structure": {"cell": {"a": 5.14, "c": 13.893}, "sites": [["Mg", "3a", 0, 0, 0], ["Mg", "3a", 0, 0, 0.4965], ["Fe", "3a", 0, 0, 0.7126], ["Nb", "3a", 0, 0, 0.2086], ["O", "9b", 0.0366, 0.3481, 0.2705], ["O", "9b", 0.0411, 0.6827, 0.7724]], "relaxed_in": "r²SCAN+U (U = 2.5 eV on Fe)", "starting_structure": "a calculated one from the Alexandria database"}, "values": {"has_imaginary_modes": false, "highest_frequency_cm-1": 795, "optical_frequencies_at_gamma_cm-1": [209, 229, 229, 229, 246, 246, 295, 295, 308, 313, 313, 358, 358, 376, 403, 411, 411, 445, 453, 453, 523, 562, 562, 563, 615, 615, 775], "highest_longitudinal_frequency_at_gamma_cm-1": 789, "frequencies_at_zone_boundary_cm-1": {"q = (0, 0, 3/2)": [128, 128, 160, 160, 187, 211, 257, 277, 277, 294, 294, 312, 353, 353, 371, 371, 373, 396, 396, 412, 447, 447, 489, 538, 553, 553, 616, 616, 728, 795], "q = (0, 1/2, 1)": [130, 143, 160, 169, 188, 221, 240, 254, 271, 279, 290, 304, 326, 332, 357, 372, 377, 402, 415, 436, 448, 460, 499, 501, 555, 562, 583, 647, 738, 772], "q = (1/2, 0, 1/2)": [131, 136, 156, 166, 192, 204, 259, 260, 274, 288, 297, 315, 326, 336, 343, 372, 380, 394, 404, 420, 436, 468, 476, 498, 544, 588, 598, 644, 756, 781]}, "dispersion_cm-1": {"(ζ, 0, 0)": {"ζ = 0": [0, 0, 0, 209, 229, 229, 237, 246, 275, 295, 308, 308, 313, 314, 358, 371, 376, 403, 411, 437, 445, 453, 523, 527, 562, 563, 583, 615, 761, 775], "ζ = 3/4*": [104, 132, 167, 187, 192, 202, 250, 263, 278, 285, 294, 319, 325, 338, 354, 368, 381, 395, 415, 433, 446, 459, 492, 508, 545, 568, 598, 633, 742, 783], "ζ = 3/2": [130, 143, 160, 169, 188, 221, 240, 254, 271, 279, 290, 304, 326, 332, 357, 372, 377, 402, 415, 436, 448, 460, 499, 501, 555, 562, 583, 647, 738, 772]}, "(ζ, ζ, 0)": {"ζ = 0": [0, 0, 0, 209, 229, 229, 237, 246, 275, 295, 308, 308, 313, 314, 358, 371, 376, 403, 411, 437, 445, 453, 523, 527, 562, 563, 583, 615, 761, 775], "ζ = 1/3*": [133, 152, 159, 172, 176, 193, 243, 259, 269, 292, 304, 307, 328, 338, 361, 376, 385, 390, 410, 424, 436, 460, 478, 492, 550, 567, 600, 655, 745, 777], "ζ = 1/2": [130, 143, 160, 169, 188, 221, 240, 254, 271, 279, 290, 304, 326, 332, 357, 372, 377, 402, 415, 436, 448, 460, 499, 501, 555, 562, 583, 647, 738, 772]}, "(0, 0, ζ)": {"ζ = 0": [0, 0, 0, 212, 229, 229, 246, 246, 272, 295, 295, 313, 313, 358, 358, 371, 384, 411, 411, 420, 453, 453, 465, 525, 562, 562, 615, 615, 717, 789], "ζ = 3/4*": [73, 75, 138, 194, 200, 205, 259, 265, 268, 294, 299, 325, 331, 345, 362, 370, 378, 406, 408, 419, 448, 449, 478, 532, 554, 559, 612, 621, 723, 792], "ζ = 3/2": [128, 128, 160, 160, 187, 211, 257, 277, 277, 294, 294, 312, 353, 353, 371, 371, 373, 396, 396, 412, 447, 447, 489, 538, 553, 553, 616, 616, 728, 795]}}, "density_of_states": {"bin_width_cm-1": 40, "percent_of_modes": [0, 1, 2, 6, 9, 3, 10, 10, 9, 10, 8, 6, 6, 4, 6, 2, 2, 0, 3, 3]}, "mean_frequency_cm-1": 381, "mean_frequency_by_element_cm-1": {"Mg": 324, "Fe": 247, "Nb": 252, "O": 443}, "debye_temperature_of_the_mean_frequency_K": 731, "widest_gap_cm-1": 61, "branch_groups": [{"branches": 28, "range_cm-1": [0, 656], "kinetic_energy_percent": {"O": 58, "Mg": 21, "Fe": 11, "Nb": 10}}, {"branches": 1, "range_cm-1": [717, 761], "kinetic_energy_percent": {"O": 87}}, {"branches": 1, "range_cm-1": [772, 795], "kinetic_energy_percent": {"O": 95}}], "zero_point_energy_meV_per_atom": 70.8, "vibrational_free_energy_meV_per_atom": {"50 K": 71, "100 K": 70, "200 K": 64, "298 K": 51, "600 K": -25, "1000 K": -181}, "vibrational_entropy_J_per_K_mol_atoms": {"50 K": 0.4, "100 K": 2.7, "200 K": 9.6, "298 K": 16.2, "600 K": 31.0, "1000 K": 43.1}, "isochoric_heat_capacity_J_per_K_mol_atoms": {"50 K": 1.3, "100 K": 5.9, "200 K": 14.3, "298 K": 18.7, "600 K": 23.0, "1000 K": 24.2}, "isochoric_specific_heat_at_298_K_J_per_g_K": 0.637, "mean_on_site_force_constant_N_per_m": {"Mg": 167, "Fe": 249, "Nb": 500, "O": 211}, "rms_displacement_along_one_axis_at_298_K_Å": {"Mg": 0.073, "Fe": 0.065, "Nb": 0.058, "O": 0.073}, "rms_displacement_along_one_axis_at_0_K_Å": {"Mg": 0.05, "Fe": 0.039, "Nb": 0.032, "O": 0.053}, "rms_displacement_by_axis_at_298_K_Å": {"Mg": {"c": 0.076, "perpendicular to c": 0.071}, "Fe": {"c": 0.067, "perpendicular to c": 0.063}, "Nb": {"c": 0.057, "perpendicular to c": 0.058}, "O": {"c": 0.076, "perpendicular to c": 0.071}}}, "ground_state": {"method": "r²SCAN+U", "program": "dft", "energy_above_hull_meV_per_atom": 33, "magnetic_order": "antiferromagnetic"}, "notes_on_the_results": {"notes": ["The zone's boundary is listed only where a wave doubles the cell. The softest mode there has 49% of its kinetic energy on Nb, 28% on O and 13% on Mg, and moves the atoms mostly perpendicular to c.", "The forces are those of its calculated antiferromagnetic order at 0 K."]}, "run_times": {"this_property": ["r²SCAN+U single point, 93 runs (spin-polarised): from 10 s (20 atoms, 100 k-points) to 47 s (40 atoms, 50 k-points) on 16 vCPUs (AMD EPYC), summing to 41 min.", "PBEsol+U single point (20 atoms, 49 k-points, spin-polarised): 12 s on 4 vCPUs (AMD EPYC).", "PBEsol+U single point (20 atoms, 242 k-points, spin-polarised): 13 s on 16 vCPUs (AMD EPYC).", "PBEsol+U relaxation (20 atoms, 49 k-points, spin-polarised, 6 steps): 10 s on 16 vCPUs (AMD EPYC).", "PBEsol+U single point with band energies, 3 runs (20 atoms, 242 k-points, spin-polarised): from 13 s (bands at 15 k-points) to 20 s (bands at 52 k-points) on 16 vCPUs (AMD EPYC), summing to 51 s.", "PBEsol+U DFPT permittivity and Born charges with their ground state (20 atoms, 81 k-points, further k-points of its own for the field's response, spin-polarised): 36 s on 16 vCPUs (AMD EPYC).", "phonopy, phonon spectrum and thermal properties from given force constants (10 atoms): 5 s on 4 vCPUs (Intel Xeon).", "phonopy, phonon density of states from given force constants (10 atoms): 3 s on 4 vCPUs (Intel Xeon).", "phonopy, phonon dispersion from given force constants (10 atoms): 1 s on 4 vCPUs (Intel Xeon).", "Together these used 11 vCPU-hours."]}}